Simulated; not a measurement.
{"formula": "Ag2HgIBr3", "space_group": "Cm", "property": "electric field gradients and quadrupole couplings", "method": {"name": "r²SCAN+rVV10", "program": "dft", "known_error": "These runs use's own PAW data, which differ from the ground state's."}, "notes": ["The gradients are for atoms at rest. Vzz is the tensor's principal value of largest size. A coupling is the size of eQVzz/h, for the isotope's tabulated quadrupole moment Q (Stone, IAEA, INDC(NDS)-0833, 2021). A site's number counts its element's sites in the structure's order.", "Spin–orbit coupling is left out, which can move the gradients at and beside Hg and I. In our tests it moved some heavy elements' by next to nothing, and Bi's in Bi₂Se₃ by over half.", "We haven't compared a gradient at Hg with measurement, so the known error doesn't cover it.", "The remaining notes are on the crystal's structure and ground state.", "r²SCAN+rVV10 puts Cu's and Ag's filled d levels too high, so such a compound's gap is typically 1 to 2 eV too narrow, and can close."], "caution": "The crystal's structure or ground state is in some doubt; see the notes after the results.", "structure": {"cell": {"a": 14.117, "b": 4.303, "c": 7.018, "beta": 112.31}, "sites": [["Ag", "2a", 0, 0, 0], ["Ag", "2a", 0.2569, 0, 0.2447], ["Hg", "2a", 0.5274, 0, 0.547], ["I", "2a", 0.3798, 0, 0.7092], ["Br", "2a", 0.1455, 0, 0.8212], ["Br", "2a", 0.6262, 0, 0.3016], ["Br", "2a", 0.882, 0, 0.2272]], "relaxed_in": "r²SCAN+rVV10", "starting_structure": "a calculated one from the Open Quantum Materials Database"}, "values": {"sites": {"Ag1": {"Vzz_1e21_V_per_m2": -5.42, "asymmetry": 0.03}, "Ag2": {"Vzz_1e21_V_per_m2": 1.61, "asymmetry": 0.04}, "Hg": {"Vzz_1e21_V_per_m2": -31.0, "asymmetry": 0.04, "Vzz_axis": "along its bonds to Br and I", "isotope": "201Hg", "quadrupole_coupling_size_MHz": 290, "highest_NQR_line_MHz": 145}, "I": {"Vzz_1e21_V_per_m2": 48.8, "asymmetry": 0.41, "isotope": "127I", "quadrupole_coupling_size_MHz": 811, "highest_NQR_line_MHz": 236}, "Br1": {"Vzz_1e21_V_per_m2": 10.7, "asymmetry": 0.4, "isotope": "79Br", "quadrupole_coupling_size_MHz": 80.1, "highest_NQR_line_MHz": 41.1}, "Br2": {"Vzz_1e21_V_per_m2": 30.6, "asymmetry": 0.43, "isotope": "79Br", "quadrupole_coupling_size_MHz": 228, "highest_NQR_line_MHz": 118}, "Br3": {"Vzz_1e21_V_per_m2": -10.6, "asymmetry": 0.54, "isotope": "79Br", "quadrupole_coupling_size_MHz": 79.0, "highest_NQR_line_MHz": 41.4}}}, "ground_state": {"method": "r²SCAN+rVV10", "program": "dft", "energy_above_hull_meV_per_atom": 21, "magnetic_order": "none"}, "notes_on_the_results": {"notes": ["The remaining notes are on the crystal's structure and ground state.", "The crystal's relaxation moved far from the starting structure.", "The crystal's relaxation began in space group P1 with 7 atoms in the primitive cell, and ended within 0.03 Å of the higher symmetry of space group Cm."]}, "run_times": {"this_property": ["r²SCAN+rVV10 single point with electric field gradients (7 atoms, 210 k-points): 77 s on 4 vCPUs (Intel Xeon)."]}}